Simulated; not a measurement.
{"formula": "CaAg2(SeO3)2", "space_group": "C2/m", "property": "band gap", "method": {"name": "HSE06, without phonons or spin–orbit coupling, but for the values that name the coupling", "program": "dft", "known_error": "In our tests on 80 compounds of Cu or Ag, HSE06 missed the measured gap by 0.35 eV on average, and was usually too narrow."}, "notes": ["Coordinates of k are in the reciprocal axes of the conventional cell."], "structure": {"cell": {"a": 8.787, "b": 5.734, "c": 7.022, "beta": 116.57}, "sites": [["Ag", "4i", 0.1767, 0, 0.6019], ["Ca", "2a", 0, 0, 0], ["Se", "4i", 0.4219, 0, 0.2535], ["O", "4i", 0.2744, 0, 0.9989], ["O", "8j", 0.0565, 0.2702, 0.2784]], "relaxed_in": "r²SCAN", "starting_structure": "a calculated one from the Alexandria database"}, "values": {"band_gap_eV": 3.6, "gap_type": "indirect", "valence_top_at": "zone-boundary point k = (1, 0, 0)", "conduction_bottom_at": "Γ", "least_direct_gap_eV": 3.71, "least_direct_gap_at": "Γ", "band_gap_with_spin_orbit_eV": 3.58}, "ground_state": {"method": "r²SCAN", "program": "dft", "energy_above_hull_meV_per_atom": 78, "band_gap_eV": 2.65, "magnetic_order": "none"}, "notes_on_the_results": {"notes": ["The gap with spin–orbit coupling is HSE06's, less the 0.02 eV that the coupling takes from the gap in r²SCAN on this structure."]}, "run_times": {"this_property": ["HSE06 single point with band energies (11 atoms, 60 k-points, bands at 4 k-points): 15 s on 16 vCPUs (AMD EPYC).", "r²SCAN+SOC single point with band energies (11 atoms, 60 k-points, with a search for the band edges over many further k-points): 16 s on 16 vCPUs (AMD EPYC).", "Together these used 8.3 vCPU-minutes.", "Of these, the runs added for a study of the band edges with spin–orbit coupling (methods run: r²SCAN+SOC) used 4.3 vCPU-minutes.", "A calculation may also rest on runs that weren't added for it."]}}